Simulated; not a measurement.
{"formula": "CrSeS", "space_group": "P-3m1", "property": "magnetocrystalline anisotropy and orbital moments", "method": {"name": "r²SCAN with spin–orbit coupling, in the projected form, by second variation, without the spins' canting", "program": "dft", "known_error": "Our tests hardly cover such a crystal, and so don't give its error. r²SCAN has no unique form for spins that can tilt. On 60 random magnets with small cells, in the DFT code but with older PAW data and coarser k-meshes, the spin–orbit part in its multicollinear form, which we trust less, differed from the projected form's by a median of 21%, and had the other sign for 6."}, "notes": ["These values belong to the calculated collinear order, which may well not be the real one, and another order would have others.", "The anisotropy is for 0 K, and includes the dipolar energy. We haven't tested the orbital moments against measurements.", "The remaining notes are on the crystal's structure and ground state.", "Without a U, the gap in r²SCAN+rVV10 of a compound with moments on an open d shell can be several times too narrow.", "r²SCAN+rVV10 can choose the wrong magnetic order, or give one to a crystal that really has none."], "caution": "Some of these results are doubtful; see the notes after them.", "values": {"anisotropy_constant_MJ_per_m3": 0.21, "anisotropy_energy_meV_per_magnetic_atom": 0.072, "easy_axis": "[0.50 1 0.08]", "hard_axis": "[0.50 1 −0.60]", "direction_is_clear_of_the_known_error": null, "orbital_moments_μB": {"spins along [0.50 1 0.08]": {"Cr": 0.002, "Se": 0.004, "S": 0.002}, "spins along a": {"Cr": 0.002, "Se": 0.004, "S": 0.001}}}, "structure": {"cell": {"a": 3.214, "c": 12.527}, "sites": [["Cr", "2c", 0, 0, 0.2341], ["Se", "2d", "1/3", "2/3", 0.3635], ["S", "2d", "1/3", "2/3", 0.1224]], "relaxed_in": "r²SCAN+rVV10", "starting_structure": "a calculated one from the Open Quantum Materials Database"}, "ground_state": {"method": "r²SCAN+rVV10", "program": "dft", "energy_above_hull_meV_per_atom": 205, "magnetic_order": "antiferromagnetic", "kind_of_order_is_decided_in_this_method": false}, "notes_on_the_results": {"notes": ["In the calculated order, spins are opposed in 2/3 of the Cr–Cr pairs at 3.21 Å. The real crystal's pattern can be another.", "These values may be far off, even in sign, since it is an insulator whose Cr has 1 of one spin's d orbitals, and none of the other's, over 80% full.", "Spin–orbit coupling is added to the collinear state by second variation. In r²SCAN the spin moments within atomic spheres are Cr ±1.91, Se ±0.07, S ±0.05 μB. Without spin–orbit coupling, and on a rough k-mesh, the gap is about 0.4 eV.", "The easiest direction comes out as [0.50 1 0.08]. Spins along a cost 0.072 meV per magnetic atom more, and along [0.50 1 −0.60], the hardest, 0.388. The barrier between the first two is K = 0.207 MJ/m³, to within about 0.001 from the k-points and their smearing. In our tests on insulators semilocal functionals have missed by as much as this K, so which direction is easiest is in some doubt. The order has less symmetry than the crystal, and this is for the domain whose spins are reversed by the shortest step along [110] and kept by that along a.", "In meV per magnetic atom, the energy along a less that along [0.50 1 0.08] is made of +0.055 from spin–orbit coupling in second variation and +0.018 from the dipolar fields between the atoms (without a sample's shape). Half the change in each element's spin–orbit energy is Cr −0.027, Se +0.086, S −0.006. That splits what two elements cause together equally between them, and would add up to the first part if second order were exact.", "Orbital moments are means over a site's atoms, projected on orthogonalised (Löwdin) atomic orbitals, in second variation, and positive where parallel to the atom's spin.", "The dipolar part is summed over the spin density of the run without spin–orbit coupling. It leaves out each atom's field on itself, taking an atom to be all the points that lie nearest to it. With touching spheres as the atoms, it would be +0.017 meV per magnetic atom, in place of +0.018.", "In its projected form, r²SCAN sees the spin density only along the direction that is being tested, so a tilt of the spins away from that direction has no exchange field. Symmetry lets the spins cant when they lie along some of these directions. The projected form leaves out the energy of that canting, which can exceed the whole anisotropy, and reverse its sign. Second variation in the multicollinear form, which includes canting but can also give an ion a false anisotropy, above all one of spin ½, comes out unstable, so the collinear order may be no minimum.", "The finest k-mesh has 336 points, with a smearing of 0.05 eV. The directions are compared by their free energies at that smearing. The PAW data and the cutoff, of 528 eV, are the defaults of the DFT code.", "The remaining notes are on the crystal's structure and ground state.", "The magnetic order is undecided, since the states that were compared may fill their orbitals differently.", "In its magnetic order, a distortion strains the crystal by up to 0.7% and shifts atoms by up to 0.02 Å, which is averaged out in the structure that is given."]}, "run_times": {"this_property": ["r²SCAN single point (24 atoms, 42 k-points, spin-polarised): 31 s on 8 vCPUs (Intel Xeon).", "NumPy and SciPy, dipolar sum over the spin density: 13 s on 8 vCPUs (Intel Xeon).", "r²SCAN single point with force-theorem magnetic anisotropy, continued from the converged state, 3 runs (24 atoms, 42 k-points, spin-polarised): from 2.8 min to 11 min (336-point k-mesh for the non-self-consistent bands) on 8 vCPUs (Intel Xeon), summing to 22 min.", "Together these used 3.0 vCPU-hours."]}}